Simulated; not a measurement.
{"formula": "Ti6NbMo2", "space_group": "P-3m1", "property": "relaxed structure and formation energy", "method": {"name": "r²SCAN", "program": "dft", "known_error": "On alloys and other crystals with few anions or none in our tests, it missed measured formation enthalpies by 0.05 eV per atom and volumes by 1.5% on average. Its competing phases and elements may have used any of our builds. Put on one zero, their energies agreed within 0.13 meV per atom in nine of ten, but about one magnetic run in fifty ended in another state."}, "notes": ["A learned potential took the relaxation's first steps, and DFT finished it. No distortion of lower symmetry was looked for, except any that an order of spins or orbitals brings, so the crystal may be unstable against one.", "The hull is built from a list of measured and predicted phases of these elements, in the same method. Most of those were relaxed by a learned potential and then loosely by DFT, which in a few left the potential's cell as it was.", "In our tests the cohesive energies of 22 transition metals missed by 0.4 eV per atom on average, and a compound carries its elements' errors in proportion.", "The states at the Fermi level are averaged over about 0.1 eV.", "A label such as Ti1 counts that element's sites, in the structure's order.", "The formation energy is relative to ω-Ti (lower in r²SCAN than its usual form), bcc Nb and bcc Mo.", "Our list of phases has no other structure of this formula, so none was compared."], "caution": "Some of these results are doubtful; see the notes after them.", "structure": {"cell": {"a": 4.737, "c": 7.746}, "sites": [["Ti", "2c", 0, 0, 0.331], ["Ti", "2d", "1/3", "2/3", 0.1295], ["Ti", "2d", "1/3", "2/3", 0.766], ["Nb", "1a", 0, 0, 0], ["Mo", "2d", "1/3", "2/3", 0.4456]], "relaxed_in": "r²SCAN", "before_relaxation": {"source": "a calculated one from the Alexandria database", "space_group": "P-3m1", "cell": {"a": 4.692, "c": 7.895}, "sites": [["Ti", "2c", 0, 0, 0.3315], ["Ti", "2d", "1/3", "2/3", 0.1294], ["Ti", "2d", "1/3", "2/3", 0.7658], ["Nb", "1a", 0, 0, 0], ["Mo", "2d", "1/3", "2/3", 0.4451]]}}, "values": {"formation_energy_eV_per_atom": 0.008, "energy_above_hull_meV_per_atom": 69, "cohesive_energy_eV_per_atom": 5.08, "band_gap_eV": 0.0, "states_at_fermi_level_per_eV_per_atom": 1.01, "unenhanced_sommerfeld_coefficient_mJ_per_K2_per_mol_of_atoms": 2.37, "density_g_per_cm3": 6.31, "volume_Å3_per_atom": 16.72, "magnetic_order": "ferrimagnetic", "kind_of_order_is_decided_in_this_method": true, "net_moment_μB_per_formula_unit": 1.88, "dimensions_of_bonding": 3, "is_polar": false, "nearest_neighbours_Å": {"Ti–Mo": 2.45, "Ti–Nb": 2.56}, "neighbours": {"Ti1": "1 Nb at 2.56 Å, 7 Ti (1 at 2.62, 3 at 2.84 and 3 at 3.15 Å) and 6 Mo (3 at 2.88 and 3 at 3.24 Å)", "Ti2": "1 Mo at 2.45 Å, 10 Ti at 2.82 to 3.39 Å and 3 Nb at 2.91 Å", "Ti3": "4 Mo (1 at 2.48 and 3 at 3.19 Å), 7 Ti (1 at 2.82, 3 at 2.84 and 3 at 2.85 Å) and 3 Nb at 3.28 Å", "Nb": "14 Ti (2 at 2.56, 6 at 2.91 and 6 at 3.28 Å, the nearest two 180° apart)", "Mo": "11 Ti (2 at 2.45 to 2.48 and 9 at 2.88 to 3.24 Å, the nearest two 180° apart) and 3 Mo at 2.86 Å"}, "lowest_mixture_of_other_formulas": [{"formula": "Ti2Mo", "space_group": "C2/m", "share_of_atoms": 0.444, "formation_energy_eV_per_atom": -0.087, "structure_is_by_analogy": true}, {"formula": "Ti", "share_of_atoms": 0.37}, {"formula": "Nb3Mo2", "space_group": "I4/mmm", "share_of_atoms": 0.185, "formation_energy_eV_per_atom": -0.117, "structure_is_from": "Alexandria"}], "energy_above_that_mixture_meV_per_atom": 69}, "notes_on_the_results": {"notes": ["DFT often gives a metal weak moments that the real one lacks, so this one's may not be real."]}, "run_times": {"relaxation_and_ground_state": ["The learned potential PET-MAD, first guess at the structure, which DFT may not use (9 atoms): 9 s on 4 vCPUs (Intel Xeon).", "r²SCAN single point (9 atoms, 75 k-points, spin-polarised): 16 s on 4 vCPUs (AMD EPYC).", "r²SCAN single point (18 atoms, 144 k-points, spin-polarised, light settings): 1.8 min on 16 vCPUs (AMD EPYC).", "r²SCAN relaxation, 2 runs (9 atoms, 320 k-points, spin-polarised): 20 s (9 steps) and 22 s (10 steps) on 16 vCPUs (AMD EPYC).", "r²SCAN single point, 11 runs (9 atoms, 288 k-points, light settings): from 8 s to 37 s (spin-polarised) on 4 vCPUs (AMD EPYC), summing to 4.0 min.", "r²SCAN single point, 12 runs (spin-polarised): from 8 s to 48 s (both of those: 18 atoms, 144 k-points, light settings) on 16 vCPUs (AMD EPYC), summing to 3.9 min.", "r²SCAN single point with band energies (9 atoms, 756 k-points, bands at 190 k-points, spin-polarised): 18 s on 16 vCPUs (AMD EPYC).", "Together these used 2.1 vCPU-hours."]}}